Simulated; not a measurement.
{"formula": "BP", "space_group": "F-43m", "property": "large polarons", "method": {"name": "r²SCAN, by Fröhlich's model and Feynman's solution of it, from the band masses, the Born charges and the vibrations at Γ", "program": "dft", "known_error": "In our tests on six simple semiconductors and halides, the electrons' coupling lay within 20% of the value that follows from measurements in five (listed by Devreese, arXiv:cond-mat/0004497) and was half of it in CuCl (whose measured phonon we took from memory), and holes, edges of d or f bands and compounds of Pb, Bi or Po weren't tested."}, "notes": ["Masses are in electron masses, at the polar phonons' energy from each band edge, and α is the Fröhlich coupling. The model leaves out short-range forces, which can trap a carrier whatever its α.", "Here k is in the reciprocal vectors of the cell that is given.", "The remaining notes are on the crystal's structure and ground state.", "The gap in r²SCAN is typically 20 to 30% too narrow, by our tests."], "caution": "Some of these results are doubtful; see the notes after them.", "values": {"electron_frohlich_coupling": 0.007, "electron_polaron_binding_meV": 0.76, "electron_polaron_mass_m_e": 0.32, "hole_frohlich_coupling": 0.008, "hole_polaron_binding_meV": 0.82, "hole_polaron_mass_m_e": 0.39, "mean_longitudinal_polar_phonon_meV": 102}, "structure": {"cell": {"a": 4.537}, "sites": [["B", "4a", 0, 0, 0], ["P", "4c", 0.25, 0.25, 0.25]], "relaxed_in": "r²SCAN", "starting_structure": "a measured one from the Crystallography Open Database"}, "ground_state": {"method": "r²SCAN", "program": "dft", "energy_above_hull_meV_per_atom": 0, "magnetic_order": "none"}, "notes_on_the_results": {"notes": ["ε∞ is 8.74 and ε₀ is 8.83, and 1/ε∞ − 1/ε₀, as a mean over directions, is 0.00108. The longitudinal polar modes that screen most lie at about 102 meV.", "Electrons, at a point near k = (0.83, 0, 0): the conductivity mass is 0.32, and α uses ⟨√m⟩² = 0.35. Summed over the polar modes, α is 0.01, and with a mean phonon of 102 meV the length √(ħ/2mω) is 10.3 Å. The polaron is bound by 0.76 meV, and its mass is 0.32. With the band's anisotropy, the coupling is taken to add to the polaron's mass as α = 0.01 would in a round band. By direction and band, the masses run from about 0.22 to 0.99 or more, so one mass stands for them only roughly.", "Holes, at Γ: the conductivity mass is 0.39, and α uses ⟨√m⟩² = 0.41, over 3 bands. Summed over the polar modes, α is 0.01, and with a mean phonon of 102 meV the length √(ħ/2mω) is 9.6 Å. The polaron is bound by 0.82 meV, and its mass is 0.39. By direction and band, the masses run from about 0.13 to 1.9 or more, so one mass stands for them only roughly.", "With so narrow a calculated gap, ε∞ and a light band's mass can be far off, and the polarons' values with them."]}, "run_times": {"this_property": ["r²SCAN DFPT Γ-point phonons, permittivity and Born charges with their ground state (2 atoms, 7×7×7 k-mesh, 8×8×8 k-mesh for the field's response in a reduced basis): 10 s on 4 vCPUs (Intel Xeon).", "r²SCAN single point with band energies, 3 runs (2 atoms, 7×7×7 k-mesh): from 1 s (bands at 7 k-points) to 2 s (bands at 49 k-points) on 4 vCPUs, summing to 5 s.", "Together these used 60 vCPU-seconds."]}}